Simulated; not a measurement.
{"formula": "LaCu2InO4", "space_group": "P-3m1", "property": "relaxed structure and formation energy", "method": {"name": "r²SCAN", "program": "dft", "known_error": "On oxides and halides in our tests, it missed measured formation enthalpies by 0.07 eV per atom and volumes by 1% on average. Its competing phases and elements may have used one too. Put on one zero, their energies agreed within 0.13 meV per atom in nine of ten, but about one magnetic run in fifty ended in another state."}, "notes": ["A learned potential took the relaxation's first steps, and DFT finished it. No distortion of lower symmetry was looked for, except any that an order of spins or orbitals brings, so the crystal may be unstable against one.", "The hull is built from a list of measured and predicted phases of these elements, in the same method. Most of those were relaxed by a learned potential and then loosely by DFT, which in a few left the potential's cell as it was.", "In our tests the cohesive energies of 22 transition metals missed by 0.4 eV per atom on average, and a compound carries its elements' errors in proportion.", "A label such as O1 counts that element's sites, in the structure's order.", "Our list of phases has no other structure of this formula, so none was compared.", "r²SCAN binds monovalent Cu in oxides too weakly against divalent Cu and the metal, by about 0.1 eV for each Cu atom in our test against measurement. So it makes Cu₂O unstable against CuO and Cu, though the real one is stable.", "r²SCAN puts Cu's and Ag's filled d levels too high, so such a compound's gap is typically 0.8 to 1.5 eV too narrow, and can close."], "caution": "Some of these results are doubtful; see the notes after them.", "values": {"formation_energy_eV_per_atom": -1.811, "energy_above_hull_meV_per_atom": 131, "cohesive_energy_eV_per_atom": 5.0, "band_gap_eV": 0.69, "gap_is_direct": false, "least_direct_gap_eV": 0.96, "density_g_per_cm3": 5.76, "volume_Å3_per_atom": 16.02, "magnetic_order": "none", "dimensions_of_bonding": 3, "is_polar": false, "nearest_neighbours_Å": {"Cu–O": 1.8, "In–O": 2.27, "La–O": 2.38}, "neighbours": {"La": "6 O at 2.38 Å [LaO₆ octahedron, angles 82 to 98°]", "Cu": "2 O at 1.80 and 1.81 Å (180° apart)", "In": "6 O at 2.27 Å", "O1": "1 Cu at 1.80 Å and 3 La at 2.38 Å", "O2": "1 Cu at 1.81 Å and 3 In at 2.27 Å"}, "shortest_distances_of_other_pairs_Å": {"Cu–In": 3.43, "La–La": 3.61, "Cu–Cu": 3.61, "In–In": 3.61, "La–Cu": 3.62}, "lowest_mixture_of_other_formulas": [{"formula": "LaInO3", "space_group": "Pnma", "share_of_atoms": 0.625, "formation_energy_eV_per_atom": -2.798, "structure_is_from": "the Materials Project"}, {"formula": "CuO", "space_group": "C2/c", "share_of_atoms": 0.25, "formation_energy_eV_per_atom": -0.771, "structure_is_from": "the Materials Project"}, {"formula": "Cu", "share_of_atoms": 0.125}], "energy_above_that_mixture_meV_per_atom": 131}, "structure": {"cell": {"a": 3.607, "c": 11.379}, "sites": [["La", "1a", 0, 0, 0], ["Cu", "2d", "1/3", "2/3", 0.2604], ["In", "1b", 0, 0, 0.5], ["O", "2d", "1/3", "2/3", 0.1021], ["O", "2d", "1/3", "2/3", 0.4196]], "relaxed_in": "r²SCAN", "before_relaxation": {"source": "a calculated one from the Open Quantum Materials Database", "space_group": "P-3m1", "cell": {"a": 3.568, "c": 11.493}, "sites": [["La", "1a", 0, 0, 0], ["Cu", "2d", "1/3", "2/3", 0.259], ["In", "1b", 0, 0, 0.5], ["O", "2d", "1/3", "2/3", 0.102], ["O", "2d", "1/3", "2/3", 0.4175]]}}, "notes_on_the_results": {"notes": ["With a gap as narrow as this crystal's, r²SCAN can put the wrong valley lowest, as it does in Ge.", "Through its 6 O, La shares edges with 6 La. Through its 6 O, In shares edges with 6 In. That count leaves out Cu.", "The formation energy is relative to double hcp La, fcc Cu, tetragonal In and O₂ molecules.", "No lower state came from starting with parallel or opposed spins.", "The band gap is indirect, from H to Γ. The least direct gap lies at Γ."]}, "run_times": {"relaxation_and_ground_state": ["The learned potential PET-MAD, first guess at the structure, which DFT may not use (8 atoms): 10 s on 4 vCPUs (AMD EPYC).", "r²SCAN single point, 4 runs (8 atoms): from 7 s (144 k-points, light settings) to 16 s (144 k-points, spin-polarised, light settings) on 4 vCPUs (AMD EPYC), summing to 46 s.", "r²SCAN relaxation (8 atoms, 192 k-points, 5 steps): 15 s on 4 vCPUs (AMD EPYC).", "r²SCAN single point with band energies, 2 runs (8 atoms, 225 k-points): 10 s (bands at 6 k-points) and 14 s (bands at 112 k-points) on 4 vCPUs (AMD EPYC).", "Together these used 6.3 vCPU-minutes."]}}